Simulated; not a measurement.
{"formula": "Ti2O(PO4)2·2H2O", "space_group": "P-1", "property": "orbital make-up of the electronic states", "method": {"name": "r²SCAN, with Löwdin's projections of the states", "program": "our DFT code", "known_error": "In our tests on 61 crystals, our DFT code and VASP agreed within 0.05 eV on a centre and 1 point on a share nine times in ten, but another choice of orbitals often changes a share by 10 to 60% of itself, and typically moves a centre by 0.1 eV, or by 0.3 for an early metal's d and 0.7 for a metal's p."}, "notes": ["Our DFT code projects the states on free atoms' orbitals, made orthogonal by Löwdin's method, and our own script averages over energy, so counts and shares are approximate.", "A shell's centre is the mean energy of the middle 80% of its filled states, over all its element's atoms, and its marks are the means around their 10% and 90% points. Its count includes its share of the bonds, so a formally empty shell has one too.", "What a shell has below the lowest energy that is counted, as in the 2s bands of N, O and F, is left out, so its count can be short.", "Energies are from the valence-band top, and states are counted down to −12 eV. A shell may have gaps between its marks, so its centre is a mean and needn't be a level. Weight in a distant band can pull a mark far out, and the centre too.", "The shares of the highest filled and the lowest empty state are means over any states that are degenerate with them. Those within 0.3 eV can differ, since a flatter band nearby can outweigh that state.", "The rest of the states lies in shells that aren't named, such as most elements' outer s, or in no orbital, as between the atoms. Most metals' empty p shells aren't projected on, so their neighbours' counts and shares take in part of that weight.", "The remaining notes are on the crystal's structure and ground state.", "In a wide-gap oxide of Ti, V, Nb, Ta, Mo or W, the gap in r²SCAN is typically 0 to 15% below the measured edge of absorption, by our tests."], "structure": {"cell": {"a": 5.166, "b": 8.725, "c": 9.787, "alpha": 73.41, "beta": 85.64, "gamma": 85.23}, "sites": [["Ti", "2i", 0.0541, 0.3721, 0.3058], ["Ti", "2i", 0.2658, 0.7629, 0.1608], ["H", "2i", 0.1462, 0.852, 0.4621], ["H", "2i", 0.2323, 0.6611, 0.9019], ["H", "2i", 0.4174, 0.5481, 0.8246], ["H", "2i", 0.3731, 0.7898, 0.5605], ["P", "2i", 0.2197, 0.172, 0.068], ["P", "2i", 0.2489, 0.3172, 0.6206], ["O", "2i", 0.0414, 0.7777, 1.0017], ["O", "2i", 0.031, 0.2176, 0.7083], ["O", "2i", 0.2031, 0.225, 0.206], ["O", "2i", 0.1883, 0.8224, 0.5616], ["O", "2i", 0.1912, 0.4952, 0.611], ["O", "2i", 0.2416, 0.5354, 0.2131], ["O", "2i", 0.2446, 0.6012, 0.8308], ["O", "2i", 0.2685, 0.2954, 0.4686], ["O", "2i", 0.2763, 0.9918, 0.1049], ["O", "2i", 0.4388, 0.2583, 0.9686], ["O", "2i", 0.4901, 0.7442, 0.3151]], "relaxed_in": "r²SCAN", "starting_structure": "a measured one from the Crystallography Open Database"}, "values": {"filled_shells": {"Ti 3d": {"electrons_per_atom": 1.9, "centre_eV": -3.56, "lower_mark_eV": -6.6, "upper_mark_eV": -1.3}, "H 1s": {"electrons_per_atom": 0.3, "centre_eV": -7.07, "lower_mark_eV": -8.1, "upper_mark_eV": -4.2}, "P 3p": {"electrons_per_atom": 1.0, "centre_eV": -5.19, "lower_mark_eV": -6.1, "upper_mark_eV": -2.4}, "O 2p": {"electrons_per_atom": 5.0, "centre_eV": -3.0, "lower_mark_eV": -6.7, "upper_mark_eV": -0.7}}, "shares_within_0.3_eV_of_the_valence_band_top_percent": {"O 2p": 97, "Ti 3d": 1, "the rest": 1}, "shares_within_0.3_eV_of_the_conduction_band_bottom_percent": {"Ti 3d": 85, "O 2p": 10, "P 3p": 2, "the rest": 3}, "shares_of_the_highest_filled_state_percent": {"O 2p": 98, "Ti 3d": 1, "the rest": 1}, "shares_of_the_lowest_empty_state_percent": {"Ti 3d": 86, "O 2p": 7, "P 3p": 3, "the rest": 3}}, "ground_state": {"method": "r²SCAN", "program": "our DFT code", "energy_above_hull_meV_per_atom": 0, "magnetic_order": "none"}, "run_times": {"this_property": ["Our DFT code, r²SCAN single point with density of states (38 atoms, 45 k-points, 462-point k-mesh for the density of states): 68 s on 16 vCPUs (AMD EPYC)."]}}